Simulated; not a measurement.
{"material": "amorphous SiO₂/largely crystalline HfO₂ with an oxide layer of 75% Y and 25% Tl", "family": "dipole layers between amorphous silica and largely crystalline hafnia", "design": {"dopant": "Tl", "codopant": "Y", "share": 75}, "added_cations_1e14_per_cm2": {"Tl": 1.81, "Y": 5.44}, "method": "Learned potentials made this structure. NEP89 quenched the two films, and PET-MAD relaxed them, and then, with every mass set to 25 u, melted the middle of the stack at 5000 K, held it at 3200 K for 4.5 ps, cooled it to 1400 K in 9 ps and then to 100 K, and relaxed it. r²SCAN at 500 eV (PAW, Γ point, dipole correction) then relaxed it for up to 12 steps, towards 0.12 eV/Å. Atoms tagged 0 stayed where the potentials put them, and those tagged 2 moved as one body. The undoped stacks' and crystalline oxides' values were calculated beforehand in the DFT code, with the same PAW files. A threshold shift is the vacuum step of a blank, which is the same stack with a layer of HfO₂, less this stack's.", "check_against_measurements": "This method missed its check: for six elements, differences between mean shifts were 0.32 V off, where 0.25 was allowed and predicting no change gives 0.44. That supports a large change's direction, and not its size. The other quantities are unchecked. No measured shift was compared for Tl. Measured with Y alone, in other stacks: −0.14 V for 0.1 nm of its oxide, and −0.22 V for 0.7 nm (Zheng et al., IEEE Transactions on Electron Devices, 2022).", "limits": "There is no silicon channel, gate metal or fixed charge, and the layer was put at the interface by hand. The potentials have no explicit long-range electrostatics. PET-MAD's energies favour large dipoles more than r²SCAN's do, so it probably exaggerates differences between layers. The slab's free faces can set its gap. The melt's height is fixed by an assumed volume for each oxide, which the added thickness mostly repeats.", "note": "This is one small glass. Its step scatters from glass to glass by 0.6 to 1.2 V, depending on the layer, so only the mean of many is a prediction. A state's shares are as the DFT code divides it among the atoms, and another division would give other shares.", "zero_of_the_shifts": "The blank only adds HfO₂ to HfO₂, which should shift nothing, yet its vacuum step lies 0.26 ± 0.05 V from that of the stack with no layer, for an unknown cause. So the zero of these shifts is unsure by about that much, and those from the blank were mostly more negative than the measured ones.", "threshold_shift_of_all_cells_V": {"mean": -0.614, "standard_error": 0.071, "cells": 126, "mean_from_the_stack_with_no_layer": -0.345}, "r2SCAN": {"vacuum_step_hafnia_less_silica_eV": -1.056, "slab_gap_eV": 4.277, "highest_filled_state_shares": {"Si": 0.0, "O": 0.84, "Hf": 0.03, "Y": 0.01, "Tl": 0.11}, "lowest_empty_state_shares": {"Si": 0.0, "O": 0.4, "Hf": 0.6, "Y": 0.0, "Tl": 0.0}, "threshold_shift_V": -0.471, "largest_force_left_eV_per_angstrom": 0.107, "dopants": {"Tl": {"effective_coordination_number": 5.13, "oxygen_bond_angstrom": 2.797, "share_of_its_oxygens_on_Si": 0.67, "share_of_its_oxygens_on_Hf": 0.5}, "Y": {"effective_coordination_number": 5.4, "oxygen_bond_angstrom": 2.285, "share_of_its_oxygens_on_Si": 0.59, "share_of_its_oxygens_on_Hf": 0.48}}, "Si_O_Si_bridges": 41, "oxygens_on_one_Si": 14, "O_O_bonds": 0}, "structure_from_the_learned_potentials": {"cell_angstrom": [10.5, 10.5, 28.0], "elements": "Si Si O O Si O Si O Si Si O O O O O O Si O O Si O O Si O O O O O Si O O O O Si O O Si Si O O Si O Si Si O O Si Si O O O O O O Si O O O O O O O Si O O Si O Si Si O O Si O O O Hf Hf O Hf Hf O Hf Hf O O O O O O Hf O O O O O O O O O Hf Hf O O O Hf Hf O O O Hf O O O O Hf O Hf O O Hf Hf O Hf Hf Hf Hf O O O O O Hf O Hf O O O O O Hf O O O Hf Y Y O O O O Tl O O O Y Y Tl O Y O Y O", "tags": "101011110001111000100001101100000001100111100011101010011100011000010001112212221112122122111221222121121112122221211122121121211122221121211122111111111111111111", "positions_angstrom": [[10.034, 4.942, 10.704], [3.743, 7.962, 6.132], [8.116, 3.692, 13.65], [6.683, 7.696, 8.027], [9.413, 3.001, 14.292], [1.316, 7.904, 9.426], [6.603, 9.932, 11.898], [2.719, 5.634, 9.2], [7.82, 4.75, 7.185], [2.595, 2.684, 7.461], [5.491, 1.182, 6.298], [1.756, 0.074, 13.003], [3.617, 2.93, 12.512], [5.537, 10.48, 12.974], [5.872, 9.817, 10.404], [7.615, 5.301, 8.703], [2.109, 6.927, 8.441], [10.08, 1.79, 8.298], [4.588, 7.18, 12.806], [6.416, 6.373, 8.911], [4.412, 10.348, 8.26], [3.906, 3.559, 7.78], [4.159, 0.345, 6.724], [7.869, 0.353, 11.83], [6.916, 8.313, 12.349], [9.396, 4.462, 7.022], [9.946, 1.638, 13.587], [4.48, 1.467, 10.561], [6.806, 7.455, 6.415], [1.114, 6.364, 7.309], [6.284, 1.548, 8.795], [2.072, 2.208, 8.898], [2.573, 7.153, 5.28], [4.028, 4.717, 8.901], [5.128, 5.672, 8.248], [0.186, 3.907, 9.661], [10.155, 7.881, 9.511], [6.64, 1.864, 7.229], [7.368, 5.939, 6.16], [0.542, 1.633, 10.929], [2.237, 0.032, 14.566], [8.605, 4.337, 11.194], [0.48, 5.499, 13.563], [9.496, 8.738, 6.487], [3.752, 9.564, 5.832], [1.523, 3.654, 6.788], [4.706, 2.894, 11.349], [0.552, 2.336, 9.48], [4.471, 4.108, 10.305], [0.493, 5.216, 5.092], [6.001, 6.779, 10.415], [6.892, 3.44, 6.952], [6.225, 2.099, 15.364], [9.544, 8.254, 8.048], [1.056, 6.641, 5.717], [9.809, 6.364, 9.994], [9.759, 8.926, 10.591], [1.353, 9.541, 15.5], [3.296, 7.754, 7.696], [2.926, 1.389, 6.571], [8.011, 1.134, 6.832], [0.291, 3.931, 14.217], [7.426, 4.217, 12.282], [10.473, 7.84, 5.535], [5.292, 7.533, 5.799], [9.605, 1.288, 6.804], [10.063, 10.273, 6.422], [5.27, 0.52, 9.497], [0.107, 3.94, 6.084], [7.954, 8.522, 5.945], [10.096, 2.412, 5.695], [5.973, 6.98, 12.022], [2.135, 1.614, 14.983], [8.384, 2.568, 18.846], [1.901, 4.147, 21.091], [8.62, 0.646, 22.473], [7.363, 2.695, 17.002], [4.619, 7.652, 20.898], [3.374, 0.648, 22.482], [6.034, 2.397, 21.372], [5.811, 5.878, 19.185], [1.641, 9.536, 17.6], [5.591, 0.287, 14.962], [9.871, 4.15, 20.887], [8.499, 9.39, 19.0], [9.87, 0.649, 20.891], [4.67, 2.401, 22.849], [5.83, 7.694, 17.338], [4.619, 0.652, 20.895], [0.787, 5.898, 21.373], [0.753, 7.65, 17.439], [8.53, 6.046, 18.914], [5.893, 4.205, 17.234], [9.868, 7.649, 20.888], [1.9, 7.65, 21.093], [5.357, 0.055, 17.034], [9.918, 2.4, 22.847], [7.478, 9.399, 22.897], [7.477, 5.894, 22.902], [7.043, 9.325, 17.535], [6.034, 9.398, 21.375], [3.237, 9.166, 18.807], [6.228, 3.193, 11.901], [2.227, 2.398, 22.908], [9.674, 7.696, 18.744], [9.473, 0.786, 18.845], [0.544, 5.9, 19.294], [2.228, 9.399, 22.907], [0.499, 9.495, 19.264], [3.372, 7.648, 22.484], [7.149, 0.648, 21.081], [4.62, 4.155, 20.897], [1.899, 0.648, 21.094], [3.711, 9.819, 14.765], [0.787, 2.398, 21.376], [0.488, 4.434, 17.204], [7.091, 5.998, 17.296], [3.266, 5.916, 19.149], [9.919, 9.394, 22.847], [8.623, 7.644, 22.474], [9.64, 4.275, 18.729], [7.476, 2.396, 22.896], [4.434, 0.465, 18.755], [4.437, 7.552, 18.749], [0.786, 9.397, 21.376], [1.864, 5.848, 17.702], [7.15, 4.148, 21.082], [5.784, 9.392, 19.27], [8.439, 7.814, 16.941], [3.057, 4.015, 17.456], [7.146, 7.646, 21.089], [3.372, 4.148, 22.484], [9.918, 5.895, 22.844], [8.622, 4.145, 22.472], [0.44, 2.423, 19.158], [0.17, 0.531, 17.218], [4.669, 5.899, 22.859], [3.277, 7.123, 16.824], [2.226, 5.899, 22.904], [4.57, 4.23, 18.756], [9.459, 9.268, 13.868], [5.338, 2.321, 19.09], [4.671, 9.4, 22.853], [6.032, 5.896, 21.38], [9.377, 0.154, 15.408], [1.502, 2.483, 17.038], [8.383, 4.412, 17.058], [9.083, 2.425, 15.754], [7.135, 9.602, 15.333], [1.843, 6.127, 14.128], [4.977, 4.345, 14.761], [8.015, 0.664, 17.272], [6.777, 6.168, 15.367], [0.602, 4.993, 11.967], [3.386, 7.474, 14.691], [9.91, 10.378, 12.067], [3.111, 9.216, 11.236], [6.81, 5.698, 12.6], [8.122, 7.595, 14.404], [9.655, 6.302, 13.782], [1.589, 2.39, 12.834], [2.763, 0.877, 17.776]]}, "structure_after_r2SCAN": {"cell_angstrom": [10.5, 10.5, 28.0], "elements": "Si Si O O Si O Si O Si Si O O O O O O Si O O Si O O Si O O O O O Si O O O O Si O O Si Si O O Si O Si Si O O Si Si O O O O O O Si O O O O O O O Si O O Si O Si Si O O Si O O O Hf Hf O Hf Hf O Hf Hf O O O O O O Hf O O O O O O O O O Hf Hf O O O Hf Hf O O O Hf O O O O Hf O Hf O O Hf Hf O Hf Hf Hf Hf O O O O O Hf O Hf O O O O O Hf O O O Hf Y Y O O O O Tl O O O Y Y Tl O Y O Y O", "tags": "101011110001111000100001101100000001100111100011101010011100011000010001112212221112122122111221222121121112122221211122121121211122221121211122111111111111111111", "positions_angstrom": [[9.997, 4.946, 10.763], [3.743, 7.962, 6.132], [8.062, 3.72, 13.672], [6.683, 7.696, 8.027], [9.322, 2.997, 14.333], [1.3, 7.9, 9.424], [6.456, 9.929, 11.938], [2.718, 5.634, 9.196], [7.82, 4.75, 7.185], [2.595, 2.684, 7.461], [5.491, 1.182, 6.298], [1.529, -0.012, 13.014], [3.529, 2.884, 12.472], [5.286, 10.453, 12.926], [5.832, 9.811, 10.402], [7.615, 5.301, 8.703], [2.109, 6.927, 8.441], [10.08, 1.79, 8.298], [4.472, 7.074, 12.674], [6.416, 6.373, 8.911], [4.412, 10.348, 8.26], [3.906, 3.559, 7.78], [4.159, 0.345, 6.724], [7.722, 0.358, 11.946], [6.768, 8.328, 12.396], [9.396, 4.462, 7.022], [9.817, 1.605, 13.654], [4.486, 1.488, 10.547], [6.806, 7.455, 6.415], [1.114, 6.364, 7.309], [6.284, 1.548, 8.795], [2.072, 2.208, 8.898], [2.573, 7.153, 5.28], [4.028, 4.717, 8.901], [5.128, 5.672, 8.248], [0.19, 3.872, 9.778], [10.143, 7.864, 9.513], [6.64, 1.864, 7.229], [7.368, 5.939, 6.16], [0.487, 1.55, 10.927], [2.007, -0.082, 14.577], [8.541, 4.354, 11.207], [0.445, 5.493, 13.72], [9.496, 8.738, 6.487], [3.752, 9.564, 5.832], [1.523, 3.654, 6.788], [4.664, 2.902, 11.344], [0.548, 2.308, 9.503], [4.454, 4.123, 10.313], [0.493, 5.216, 5.092], [6.052, 6.746, 10.423], [6.892, 3.44, 6.952], [5.898, 2.099, 15.212], [9.544, 8.254, 8.048], [1.056, 6.641, 5.717], [9.814, 6.34, 9.989], [9.693, 8.888, 10.603], [0.927, 9.741, 15.547], [3.296, 7.754, 7.696], [2.926, 1.389, 6.571], [8.011, 1.134, 6.832], [0.251, 3.856, 14.293], [7.374, 4.255, 12.312], [10.473, 7.84, 5.535], [5.292, 7.533, 5.799], [9.605, 1.288, 6.804], [10.063, 10.273, 6.422], [5.258, 0.524, 9.494], [0.107, 3.94, 6.084], [7.954, 8.522, 5.945], [10.096, 2.412, 5.695], [5.917, 6.959, 12.013], [2.179, 1.529, 14.927], [7.831, 2.682, 18.719], [1.284, 4.211, 21.062], [8.003, 0.71, 22.444], [6.975, 2.79, 16.838], [4.002, 7.716, 20.869], [2.757, 0.712, 22.454], [5.418, 2.462, 21.343], [5.242, 5.933, 19.105], [1.119, 9.607, 17.617], [5.184, 0.272, 14.909], [9.254, 4.215, 20.858], [7.954, 9.446, 18.939], [9.253, 0.713, 20.862], [4.053, 2.466, 22.82], [5.3, 7.791, 17.323], [4.002, 0.716, 20.866], [0.17, 5.962, 21.344], [0.235, 7.72, 17.419], [7.936, 6.089, 18.86], [5.425, 4.186, 17.217], [9.251, 7.714, 20.859], [1.283, 7.714, 21.064], [4.87, 0.186, 16.984], [9.301, 2.465, 22.818], [6.861, 9.463, 22.868], [6.86, 5.958, 22.873], [6.521, 9.404, 17.502], [5.417, 9.462, 21.346], [2.714, 9.235, 18.782], [6.154, 3.253, 11.947], [1.61, 2.463, 22.879], [9.13, 7.737, 18.704], [8.93, 0.867, 18.806], [-0.04, 5.973, 19.248], [1.611, 9.463, 22.878], [-0.073, 9.543, 19.248], [2.755, 7.713, 22.455], [6.532, 0.712, 21.052], [4.003, 4.22, 20.868], [1.282, 0.713, 21.065], [3.416, 9.564, 14.744], [0.17, 2.462, 21.347], [-0.014, 4.479, 17.188], [6.495, 6.039, 17.27], [2.688, 5.946, 19.158], [9.302, 9.459, 22.818], [8.006, 7.709, 22.445], [9.105, 4.357, 18.666], [6.859, 2.46, 22.867], [3.906, 0.541, 18.723], [3.869, 7.598, 18.718], [0.169, 9.462, 21.347], [1.347, 5.91, 17.667], [6.533, 4.213, 21.053], [5.24, 9.477, 19.233], [7.914, 7.81, 16.893], [2.545, 4.05, 17.4], [6.529, 7.71, 21.06], [2.755, 4.212, 22.454], [9.301, 5.96, 22.815], [8.006, 4.21, 22.443], [-0.139, 2.494, 19.118], [-0.344, 0.572, 17.231], [4.052, 5.963, 22.83], [2.837, 7.12, 16.884], [1.609, 5.963, 22.874], [4.023, 4.265, 18.719], [9.117, 9.193, 13.906], [4.745, 2.389, 19.134], [4.054, 9.465, 22.824], [5.415, 5.96, 21.351], [8.969, 0.16, 15.385], [0.989, 2.523, 16.945], [7.89, 4.571, 16.863], [8.89, 2.479, 15.795], [6.7, 9.608, 15.309], [1.853, 6.046, 14.252], [4.353, 3.995, 14.727], [7.54, 0.739, 17.189], [5.946, 6.406, 15.308], [0.47, 5.064, 12.091], [3.754, 7.174, 14.848], [9.769, 10.304, 12.113], [3.083, 9.078, 11.369], [6.832, 5.761, 12.676], [7.907, 7.491, 14.484], [9.607, 6.25, 14.088], [1.505, 2.275, 12.838], [2.206, 0.972, 17.824]]}, "run_times": ["melt and quench of 2 cells with the learned potential PET-MAD, 64 runs (162 atoms): 1,993 to 5,493 s each on 4 vCPUs (AMD EPYC, Intel Xeon).", "r²SCAN relaxation, 126 runs (162 atoms): 98 to 1,571 s each on 16 vCPUs (AMD EPYC, Intel Xeon).", "HSE06 single point, 3 runs (162 atoms): 834 to 1,563 s each on 16 vCPUs (Intel Xeon)."]}